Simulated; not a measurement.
{"formula": "Ca2CuAu3", "space_group": "Fmmm", "property": "relaxed structure and formation energy", "method": {"name": "r²SCAN", "program": "dft", "known_error": "On alloys and other crystals with few anions or none in our tests, it missed measured formation enthalpies by 0.05 eV per atom and volumes by 1.5% on average. Its competing phases and elements may have used any of our builds. Put on one zero, their energies agreed within 0.13 meV per atom in nine of ten, but about one magnetic run in fifty ended in another state."}, "notes": ["A learned potential took the relaxation's first steps, and DFT finished it. No distortion of lower symmetry was looked for, except any that an order of spins or orbitals brings, so the crystal may be unstable against one.", "The values with spin–orbit coupling rest on a further run, with no atom moved. All the others leave it out.", "The hull is built from a list of measured and predicted phases of these elements, in the same method. Most of those were relaxed by a learned potential and then loosely by DFT, which in a few left the potential's cell as it was.", "In our tests the cohesive energies of 22 transition metals missed by 0.4 eV per atom on average, and a compound carries its elements' errors in proportion.", "The states at the Fermi level are averaged over about 0.1 eV.", "A label such as Ca1 counts that element's sites, in the structure's order.", "The formation energy is relative to fcc Ca, fcc Cu and fcc Au.", "Our list of phases has no other structure of this formula, so none was compared."], "values": {"formation_energy_eV_per_atom": -0.629, "energy_above_hull_meV_per_atom": 47, "cohesive_energy_eV_per_atom": 3.68, "band_gap_eV": 0.0, "states_at_fermi_level_per_eV_per_atom": 0.3, "unenhanced_sommerfeld_coefficient_mJ_per_K2_per_mol_of_atoms": 0.72, "density_g_per_cm3": 9.33, "volume_Å3_per_atom": 21.79, "magnetic_order": "none", "formation_energy_with_spin_orbit_eV_per_atom": -0.629, "band_gap_with_spin_orbit_eV": 0.0, "states_at_fermi_level_with_spin_orbit_per_eV_per_atom": 0.33, "dimensions_of_bonding": 3, "is_polar": false, "nearest_neighbours_Å": {"Cu–Au": 2.51, "Ca–Au": 3.15}, "neighbours": {"Ca1": "8 Au (4 at 3.15 and 4 at 3.16 Å), 4 Cu at 3.20 Å and 2 Ca at 3.64 Å", "Ca2": "10 Au (4 at 3.15, 2 at 3.27 and 4 at 3.30 Å), 2 Cu at 3.21 Å and 2 Ca at 3.61 and 3.66 Å", "Cu": "3 Au (2 at 2.51 and 1 at 2.52 Å) and 6 Ca (4 at 3.20 and 2 at 3.21 Å)", "Au1": "1 Cu at 2.52 Å, 2 Au at 2.75 Å and 6 Ca (4 at 3.16 and 2 at 3.27 Å)", "Au2": "1 Cu at 2.51 Å, 2 Au at 2.74 and 2.75 Å and 6 Ca (4 at 3.15 and 2 at 3.30 Å)"}, "lowest_mixture_of_other_formulas": [{"formula": "Ca7Au10", "space_group": "Cmce", "share_of_atoms": 0.567, "formation_energy_eV_per_atom": -0.817, "structure_is_by_analogy": true}, {"formula": "Ca3Au5", "space_group": "P-62m", "share_of_atoms": 0.267, "formation_energy_eV_per_atom": -0.8, "structure_is_from": "Alexandria"}, {"formula": "Cu", "share_of_atoms": 0.167}], "energy_above_that_mixture_meV_per_atom": 47}, "structure": {"cell": {"a": 7.272, "b": 9.126, "c": 15.76}, "sites": [["Ca", "8f", 0.25, 0.25, 0.25], ["Ca", "8g", 0.2484, 0, 0], ["Cu", "8i", 0, 0, 0.3329], ["Au", "8i", 0, 0, 0.1732], ["Au", "16m", 0, 0.2379, 0.413]], "relaxed_in": "r²SCAN", "before_relaxation": {"source": "a calculated one from the Alexandria database", "space_group": "Fmmm", "cell": {"a": 7.251, "b": 9.298, "c": 15.961}, "sites": [["Ca", "8f", 0.25, 0.25, 0.25], ["Ca", "8g", 0.2485, 0, 0], ["Cu", "8i", 0, 0, 0.3334], ["Au", "8i", 0, 0, 0.1729], ["Au", "16m", 0, 0.2386, 0.4129]]}}, "notes_on_the_results": {"notes": ["No lower state came from starting with parallel spins."]}, "run_times": {"relaxation_and_ground_state": ["The learned potential PET-MAD, first guess at the structure, which DFT may not use (12 atoms): 14 s on 4 vCPUs (Intel Xeon).", "r²SCAN single point, 5 runs (12 atoms): from 14 s (128 k-points, light settings) to 42 s (128 k-points, spin-polarised, light settings) on 4 vCPUs, summing to 2.3 min.", "r²SCAN relaxation, 2 runs (12 atoms): 13 s (189 k-points, 5 steps) and 19 s (320 k-points, 4 steps) on 16 vCPUs (AMD EPYC).", "r²SCAN single point with band energies (12 atoms, 189 k-points, bands at 160 k-points): 17 s on 16 vCPUs (AMD EPYC).", "r²SCAN single point with density of states (12 atoms, 75 k-points, 600-point k-mesh for the density of states): 12 s on 16 vCPUs (AMD EPYC).", "r²SCAN+SOC single point with density of states (12 atoms, 75 k-points, 600-point k-mesh for the density of states): 39 s on 16 vCPUs (AMD EPYC).", "Together these used 37 vCPU-minutes."]}}